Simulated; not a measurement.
{"formula": "YAgZn2", "space_group": "Fm-3m", "property": "relaxed structure and formation energy", "method": {"name": "r²SCAN", "program": "dft", "known_error": "On alloys and other crystals with few anions or none in our tests, it missed measured formation enthalpies by 0.05 eV per atom and volumes by 1.5% on average. Its competing phases and elements may have used any of our builds. Put on one zero, their energies agreed within 0.13 meV per atom in nine of ten, but about one magnetic run in fifty ended in another state."}, "notes": ["A learned potential took the relaxation's first steps, and DFT finished it. No distortion of lower symmetry was looked for, except any that an order of spins or orbitals brings, so the crystal may be unstable against one.", "The hull is built from a list of measured and predicted phases of these elements, in the same method. Most of those were relaxed by a learned potential and then loosely by DFT, which in a few left the potential's cell as it was.", "In our tests the cohesive energies of 22 transition metals missed by 0.4 eV per atom on average, and a compound carries its elements' errors in proportion.", "The states at the Fermi level are averaged over about 0.1 eV.", "The formation energy is relative to hcp Y (ferromagnetic in r²SCAN, unlike the real metal; the moments lower that metal by about 40 meV per Y atom), fcc Ag and hcp Zn.", "Our list of phases has no other structure of this formula, so none was compared."], "values": {"formation_energy_eV_per_atom": -0.294, "energy_above_hull_meV_per_atom": 80, "cohesive_energy_eV_per_atom": 2.78, "band_gap_eV": 0.0, "states_at_fermi_level_per_eV_per_atom": 0.35, "unenhanced_sommerfeld_coefficient_mJ_per_K2_per_mol_of_atoms": 0.81, "density_g_per_cm3": 7.43, "volume_Å3_per_atom": 18.29, "magnetic_order": "none", "dimensions_of_bonding": 3, "is_polar": false, "nearest_neighbours_Å": {"Ag–Zn": 2.87, "Y–Zn": 2.87}, "neighbours": {"Y": "8 Zn at 2.87 Å and 6 Ag at 3.32 Å", "Ag": "8 Zn at 2.87 Å and 6 Y at 3.32 Å", "Zn": "4 Ag at 2.87 Å, 4 Y at 2.87 Å and 6 Zn at 3.32 Å"}, "lowest_mixture_of_other_formulas": [{"formula": "Y2Ag4Zn3", "space_group": "Fmmm", "share_of_atoms": 0.562, "formation_energy_eV_per_atom": -0.333, "structure_is_from": "Alexandria"}, {"formula": "YZn3", "space_group": "Pnma", "share_of_atoms": 0.25, "formation_energy_eV_per_atom": -0.407, "structure_is_from": "the Materials Project"}, {"formula": "YZn2", "space_group": "Imma", "share_of_atoms": 0.188, "formation_energy_eV_per_atom": -0.453, "structure_is_by_analogy": true}], "energy_above_that_mixture_meV_per_atom": 80}, "structure": {"cell": {"a": 6.639}, "sites": [["Y", "4a", 0, 0, 0], ["Ag", "4b", 0.5, 0.5, 0.5], ["Zn", "8c", 0.25, 0.25, 0.25]], "relaxed_in": "r²SCAN", "before_relaxation": {"source": "a calculated one from the Alexandria database", "space_group": "Fm-3m", "cell": {"a": 6.705}, "sites": [["Y", "4a", 0, 0, 0], ["Ag", "4b", 0.5, 0.5, 0.5], ["Zn", "8c", 0.25, 0.25, 0.25]]}}, "notes_on_the_results": {"notes": ["The relaxed crystal is itself among the listed phases, one built by analogy.", "No lower state came from starting with parallel or opposed spins."]}, "run_times": {"relaxation_and_ground_state": ["The learned potential PET-MAD, first guess at the structure, which DFT may not use (4 atoms): 10 s on 4 vCPUs (Intel Xeon).", "r²SCAN single point, 8 runs: from 6 s (4 atoms, 432 k-points, light settings) to 24 s (8 atoms, 256 k-points, spin-polarised, light settings) on 4 vCPUs (Intel Xeon), summing to 95 s.", "r²SCAN relaxation, 2 runs (4 atoms, 4 steps): 6 s (8×8×8 k-mesh) and 22 s (14×14×14 k-mesh) on 4 vCPUs.", "r²SCAN single point with band energies (4 atoms, 9×9×9 k-mesh, bands at 108 k-points): 7 s on 4 vCPUs (Intel Xeon).", "Together these used 9.3 vCPU-minutes."]}}